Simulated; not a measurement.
{"formula": "Y2Ni", "space_group": "Cmc2_1", "property": "Bader charges", "method": {"name": "r²SCAN, with Bader's analysis of the density", "program": "our DFT code", "known_error": "In our tests on over 100 crystals, our DFT code's and VASP's mean charges of an element differed by 0.01 e in the median, and by about 0.3 e at most, in perchlorates, where our DFT code's match a calculation with all the electrons."}, "notes": ["Sites are numbered by element in the order of the structure's list, and are given only where an element's atoms differ by 0.05 e or more.", "A Bader charge is not an oxidation state: in a salt it's usually smaller, and in an alloy it also counts how the atoms share the space.", "Our own script averages the atoms' charges, and gives any maximum of the density on a bond between two like atoms of a non-metal or metalloid to those atoms.", "Electrons between the atoms, as in an electride, count as an atom's unless the density has a maximum there."], "values": {"mean_charges_e": {"Y": 1.13, "Ni": -2.26}, "charges_of_unlike_sites_e": {"Y1": 1.0, "Y2": 1.25}, "mean_basin_volumes_Å3": {"Y": 21.2, "Ni": 31.0}}, "structure": {"cell": {"a": 3.567, "b": 12.438, "c": 6.616}, "sites": [["Y", "4a", 0, 0.0219, 0], ["Y", "4a", 0, 0.2819, 0.1632], ["Ni", "4a", 0, 0.3837, 0.7759]], "relaxed_in": "r²SCAN", "starting_structure": "a calculated one from the Alexandria database"}, "ground_state": {"method": "r²SCAN", "program": "our DFT code", "energy_above_hull_meV_per_atom": 45, "magnetic_order": "none"}, "notes_on_the_results": {"notes": ["The remaining notes are on the crystal's structure and ground state.", "Another structure of this formula, one from Alexandria in space group C2/m, lies 39 meV per atom below the crystal."]}, "run_times": {"this_property": ["Our DFT code, r²SCAN single point with Bader charges (6 atoms, 600 k-points): 61 s on 4 vCPUs (Intel Xeon)."]}}